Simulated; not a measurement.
{"formula": "Sc2PtGa3", "space_group": "P3m1", "property": "plasma frequency and Fermi velocity", "method": {"name": "r²SCAN", "program": "The DFT code and BoltzTraP2 26.3.1", "known_error": "In our tests on 28 metals, its plasma frequencies missed the measured ones by 13% in the median and were mostly too high, most of all in the magnets Fe and FeSn, at 1.7 and 2.6 times the measured."}, "notes": ["BoltzTraP2 interpolated the bands from 238 irreducible k-points. The sums over the Fermi surface are at 300 K, without spin–orbit coupling. The plasma frequency is Drude's, unscreened. All electrons are taken to have one mean free path λ, which isn't calculated. Correlations that make electrons heavier are left out."], "values": {"plasma_frequency_eV": 2.98, "rms_fermi_velocity_1e5_m_per_s": 3.35, "resistivity_times_mean_free_path_1e-16_ohm_m2": 20.4, "lowest_plasma_frequency_eV": 2.53, "highest_plasma_frequency_eV": 3.19, "resistivity_times_mean_free_path_along_best_axis_1e-16_ohm_m2": 18.0, "resistivity_times_mean_free_path_along_worst_axis_1e-16_ohm_m2": 27.9}, "structure": {"cell": {"a": 4.28, "c": 6.786}, "sites": [["Sc", "1a", 0, 0, 0], ["Sc", "1a", 0, 0, 0.4675], ["Pt", "1b", "1/3", "2/3", 0.185], ["Ga", "1b", "1/3", "2/3", 0.7862], ["Ga", "1c", "2/3", "1/3", 0.2584], ["Ga", "1c", "2/3", "1/3", 0.6779]], "relaxed_in": "r²SCAN", "starting_structure": "a calculated one, made by putting other elements into a structure from the Materials Project or the Crystallography Open Database and relaxing it with the learned potential PET-OMat"}, "ground_state": {"method": "r²SCAN", "program": "dft", "energy_above_hull_meV_per_atom": 61, "magnetic_order": "none"}, "notes_on_the_results": {"notes": ["The plasma frequency is 3.19 eV in the ab plane and 2.53 along c, with a root mean square of 2.98. On their own k-mesh, these sums have 0.55 states per eV and atom at the Fermi level.", "The resistivity times λ is 18.0 × 10⁻¹⁶ Ω m² in the ab plane and 27.9 along c, with a harmonic mean of 20.4."]}, "run_times": {"this_property": ["r²SCAN single point with band energies, 2 runs (6 atoms, 450 k-points): 19 s (bands at 238 k-points) and 23 s (bands at 94 k-points) on 4 vCPUs (AMD EPYC).", "r²SCAN single point with band energies (6 atoms, 450 k-points, bands at 320 k-points): 14 s on 16 vCPUs (Intel Xeon).", "BoltzTraP2, band interpolation and Boltzmann transport, 2 runs (6 atoms, 6 bands): 4 s (238 irreducible k-points) and 5 s (94 irreducible k-points) on 4 vCPUs (AMD EPYC).", "Together these used 7.1 vCPU-minutes."]}}